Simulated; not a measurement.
{"material": "amorphous Si₅₅Y₄₅ oxynitride with 12% N", "family": "silicate, aluminate and oxynitride glasses", "design": {"Al": 0, "Mg": 0, "Sr": 0, "La": 0, "Y": 45, "Sc": 0, "Ta": 0, "Ti": 0, "nitrogen": 12}, "nominal_atomic_percent": {"Si": 20.56, "Y": 16.82, "O": 55.1, "N": 7.51}, "method": "A learned potential (a NEP fitted to r²SCAN) cooled 16 melts of about 399 atoms from 3876 K at 7 K/ps in LAMMPS. Anions were kept from pairing in the melts, and any percentage of N in the name is of the anions. The densities and neighbours are the potential's, at 300 K, over the 16 that stayed amorphous. The mean coordination counts the anions around a cation, which lie within 2.1 Å of Si and 3 Å of Y, or 0.1 Å more for nitrogen. The neighbours are counted in the same way. The rest are means over small cells, which the potential quenched faster. r²SCAN in the DFT code relaxed the atoms without spin, in a cell whose volume the potential had set, and HSE06 was run on the result. A gap lies between a cell's highest filled and lowest empty levels at Γ, so tail and defect states count. The formation energy is from the elements' crystals and O₂ and N₂ molecules, with no correction. The quench is many orders of magnitude faster than any real melt's, and the glass has no hydrogen or pores, so a deposited film may be denser or lighter. This composition may crystallise, unmix or lose nitrogen when it is really melted.", "check_against_measurements": {"summary": "This method's density was compared with 56 measurements on bulk silicate, aluminate and oxynitride glasses, of which 23 were new after the potential's last refit. It was 4% low on average and 11% low at worst, in the only glass with Ta, and a change between two glasses was off by 3.7% (root mean square). Only one glass had Ti, and every one with nitrogen also had Mg, Sr, Sc, Y or La. The number density is the same quantity over the known mean mass, so it has the same errors. No deposited film was compared, and nor was any gap, formation energy or coordination number.", "properties": {"density": {"bar": "met", "least_change_taken_as_resolved": "8%"}, "number density": {"bar": "met", "least_change_taken_as_resolved": "8%"}}}, "density_g_per_cm3": {"mean": 3.805, "standard_error": 0.011}, "atoms_per_nm3": {"mean": 74.852, "standard_error": 0.221}, "mean_coordination": {"mean": 5.189, "standard_error": 0.012}, "formation_energy_ev_per_atom": {"mean": -3.074, "standard_error": 0.015}, "r2scan_gap_ev": {"mean": 4.13, "standard_error": 0.096}, "hse06_gap_ev": {"mean": 5.069, "standard_error": 0.098}, "each_glass_density_g_per_cm3": [3.748, 3.767, 3.857, 3.744, 3.826, 3.805, 3.834, 3.816, 3.898, 3.788, 3.77, 3.777, 3.776, 3.792, 3.832, 3.849], "neighbours": {"Si": {"O": {"number": 3.201, "distance_angstrom": 1.643}, "N": {"number": 0.804, "distance_angstrom": 1.712}}, "Y": {"O": {"number": 6.02, "distance_angstrom": 2.372}, "N": {"number": 0.615, "distance_angstrom": 2.521}}}, "small_cells": {"asked": 6, "relaxed": 6, "with_hse06": 6, "whose_relaxation_ended_early": 0, "with_crystalline_order": 0}, "run_times": ["a learned potential's quench at 7 K/ps in LAMMPS, 4 melts to a run, 4 runs (396 to 401 atoms): 3,582 to 3,708 s each on 4 vCPUs (AMD EPYC).", "a learned potential's quench of 6 small cells in LAMMPS (80 atoms): 224 s on 4 vCPUs (AMD EPYC).", "r²SCAN relaxation, 6 runs (80 to 83 atoms): 24 to 101 s each on 16 vCPUs (AMD EPYC, Intel Xeon).", "r²SCAN single point, 6 runs (80 to 83 atoms): 5 to 14 s each on 16 vCPUs (AMD EPYC, Intel Xeon).", "HSE06 single point, 6 runs (80 to 83 atoms): 19 to 41 s each on 16 vCPUs (AMD EPYC, Intel Xeon)."]}